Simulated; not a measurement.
{"formula": "B6P", "space_group": "R-3m", "property": "relaxed structure and ground state", "method": {"name": "PBE", "program": "dft", "in_general": "The crystal is relaxed with density functional theory in a plane-wave PAW code, using PBE, a GGA functional, with spin. DFT starts from a learned potential's guess (PET-MAD or PET-OMat) where that lies near the starting structure, and from the starting structure too where the guess goes far. A few collinear magnetic orders are tried wherever a moment survives, and the relaxation keeps the starting symmetry unless such an order lowers it. All this is at 0 K, for perfectly ordered crystals, without zero-point energy, spin–orbit coupling, a Hubbard U or long-range dispersion forces."}, "structure": {"cell": {"a": 5.994, "c": 11.853}, "sites": [["B", "18h", 0.1045, 0.8955, 0.3826], ["B", "18h", 0.1553, 0.8447, 0.5284], ["P", "6c", 0, 0, 0.095]], "relaxed_in": "PBE", "starting_structure": "a calculated one from the Materials Project", "before_relaxation": {"space_group": "R-3m", "cell": {"a": 5.979, "c": 11.828}, "sites": [["B", "18h", 0.1046, 0.8954, 0.3826], ["B", "18h", 0.1556, 0.8444, 0.5285], ["P", "6c", 0, 0, 0.0947]]}}, "values": {"volume_Å3_per_atom": 8.78, "density_g_per_cm3": 2.59, "formation_energy_eV_per_atom": -0.296, "band_gap_eV": 2.48, "least_direct_gap_eV": 2.51, "magnetic_order": "none"}, "notes_on_the_results": {"notes": ["Relaxed B₆P: space group R-3m, 14 atoms in the primitive cell, 8.78 Å³ per atom, 2.59 g/cm³", "Neighbours: B1 has 6 B at 1.74 to 1.88 Å. B2 has 5 B (2 at 1.75, 2 at 1.77 and 1 at 1.81 Å) and 1 P at 1.92 Å. P has 3 B at 1.92 Å and 1 P at 2.25 Å.", "Formation energy: −0.296 eV per atom, from α-rhombohedral B (space group R-3m) and black P (space group Cmce; measured enthalpies usually start from red P or else from white P, which lies higher).", "Magnetism: no moments survive from a start with parallel spins.", "Band gap (PBE): 2.48 eV, indirect, from a point near k = (0.23, 0, 0.2) to the zone-boundary point k = (0.5, 0, 0.5). The least direct gap is 2.51 eV, at the zone-boundary point k = (0.5, 0, 0.5). Here k is in the reciprocal axes of the conventional cell."]}, "run_times": {"this_calculation": ["PBE single point, 2 runs (14 atoms): 3 s (80 k-points, spin-polarised) and 3 s (7×7×7 k-mesh) on 4 vCPUs (AMD EPYC).", "PBE relaxation (14 atoms, 80 k-points, 6 steps): 4 s on 4 vCPUs (AMD EPYC).", "PBE single point with band energies, 2 runs (14 atoms, 80 k-points): 3 s (bands at 36 k-points) and 4 s (bands at 74 k-points) on 4 vCPUs (AMD EPYC).", "Together these used 68 vCPU-seconds."]}}